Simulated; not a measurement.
{"formula": "ZrSe2I2", "space_group": "C2/m", "property": "spin–orbit splittings at the band edges", "method": {"name": "r²SCAN with spin–orbit coupling", "program": "dft", "known_error": "In our tests on 11 semiconductors with no atom heavier than tellurium, r²SCAN's split-off energies were typically 5% under the measured ones (in Carrier and Wei, arXiv:cond-mat/0403409), while its gaps are usually too narrow, and its spin splittings have had only one test against measurement (Sakano et al., arXiv:1205.3005)."}, "notes": ["The bands, and so the gap, were made self-consistent with spin–orbit coupling, with no atom moved.", "The crystal has an inversion, which with time reversal keeps every level twofold, so no band's spins are split.", "Coordinates of k are in the reciprocal axes of the conventional cell.", "The remaining notes are on the crystal's structure and ground state.", "The gap in r²SCAN+rVV10 is typically 20 to 30% too narrow, by our tests.", "With spin–orbit coupling a gap in r²SCAN+rVV10 is usually too narrow, so it needn't be nearer the real one than the gap without."], "values": {"r²SCAN_gap_without_the_coupling_eV": 1.39, "r²SCAN_gap_with_the_coupling_eV": 1.26, "valence_top_at": "near k = (0.33, 0, −0.38)", "conduction_bottom_at": "near k = (0.5, 0, −0.63)", "valence_spin_splitting_meV": 0, "valence_spin_splitting_coefficient_α_eV_Å": 0, "conduction_spin_splitting_meV": 0, "conduction_spin_splitting_coefficient_α_eV_Å": 0}, "structure": {"cell": {"a": 7.294, "b": 12.768, "c": 7.494, "beta": 110.71}, "sites": [["Zr", "4g", 0, 0.1361, 0], ["Se", "4i", 0.1232, 0, 0.307], ["Se", "4i", 0.3096, 0, 0.1107], ["I", "8j", 0.237, 0.2043, 0.7556]], "relaxed_in": "r²SCAN+rVV10", "starting_structure": "a calculated one, made by putting other elements into a structure from the Materials Project or the Crystallography Open Database and relaxing it with the learned potential PET-OMat"}, "ground_state": {"method": "r²SCAN+rVV10", "program": "dft", "energy_above_hull_meV_per_atom": 0, "magnetic_order": "none"}, "notes_on_the_results": {"notes": ["Without the coupling, neither edge is a threefold level that lies clear of the other bands, so no split-off energy is given."]}, "run_times": {"this_property": ["r²SCAN single point, 2 runs (10 atoms): 9 s (40 k-points) and 45 s (5×5×5 k-mesh) on 4 vCPUs (Intel Xeon).", "r²SCAN single point with band energies (10 atoms, 40 k-points, bands at 78 k-points): 14 s on 16 vCPUs (Intel Xeon).", "r²SCAN single point with band energies, 2 runs (10 atoms, 40 k-points): 23 s (bands at 51 k-points) and 40 s (bands at 30 k-points) on 4 vCPUs (Intel Xeon).", "r²SCAN+SOC single point with band energies (10 atoms, 40 k-points, with a search for the band edges over many further k-points): 25 s on 16 vCPUs (Intel Xeon).", "Together these used 18 vCPU-minutes."]}}